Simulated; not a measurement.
{"formula": "La2Sc2CBi2", "space_group": "I4/mmm", "property": "relaxed structure and formation energy", "method": {"name": "r²SCAN+rVV10", "program": "our DFT code", "known_error": "On compounds with a large volume per atom in our tests, it missed measured formation enthalpies by 0.06 eV per atom and volumes by 1.7% on average. Its competing phases and elements may have used one too. Put on one zero, their energies agreed within 0.13 meV per atom in nine of ten, but about one magnetic run in fifty ended in another state."}, "notes": ["A learned potential took the relaxation's first steps, and DFT finished it. No distortion of lower symmetry was looked for, except any that an order of spins or orbitals brings, so the crystal may be unstable against one.", "The values with spin–orbit coupling rest on a further run, with no atom moved and the spins started along c. All the others leave it out. In our tests on six compounds, our DFT code and VASP differed by 0.01 eV per atom on average in the coupling's effect on the formation energy.", "The hull is built from a list of measured and predicted phases of these elements, in the same method. Most of those were relaxed by a learned potential and then loosely by DFT, which in a few left the potential's cell as it was.", "In our tests the cohesive energies of 22 transition metals missed by 0.4 eV per atom on average, and a compound carries its elements' errors in proportion.", "Without spin–orbit coupling, which lowers free atoms of Tl, Pb, Bi and Po, the cohesive energy is too high.", "The states at the Fermi level are averaged over about 0.1 eV.", "Our list of phases has no other structure of this formula, so none was compared."], "caution": "Some of these results are doubtful; see the notes after them.", "values": {"formation_energy_eV_per_atom": -1.004, "energy_above_hull_meV_per_atom": 0, "cohesive_energy_eV_per_atom": 5.25, "band_gap_eV": 0.0, "states_at_fermi_level_per_eV_per_atom": 0.62, "unenhanced_sommerfeld_coefficient_mJ_per_K2_per_mol_of_atoms": 1.45, "density_g_per_cm3": 7.42, "volume_Å3_per_atom": 25.49, "magnetic_order": "ferromagnetic", "kind_of_order_is_decided_in_this_method": false, "net_moment_μB_per_formula_unit": 1.16, "formation_energy_with_spin_orbit_eV_per_atom": -0.986, "band_gap_with_spin_orbit_eV": 0.0, "states_at_fermi_level_with_spin_orbit_per_eV_per_atom": 0.61, "dimensions_of_bonding": 3, "is_polar": false, "nearest_neighbours_Å": {"Sc–C": 2.31, "La–C": 2.69, "Sc–Bi": 3.17}, "neighbours": {"La": "1 C at 2.69 Å, 5 Bi (4 at 3.32 and 1 at 3.47 Å) and 4 Sc at 3.55 Å", "Sc": "2 C at 2.31 Å (180° apart), 4 Bi at 3.17 Å, 4 Sc at 3.27 Å and 4 La at 3.55 Å", "C": "4 Sc at 2.31 Å and 2 La at 2.69 Å [CSc₄La₂ octahedron]", "Bi": "4 Sc at 3.17 Å and 5 La (4 at 3.32 and 1 at 3.47 Å)"}, "lowest_mixture_of_other_formulas": [{"formula": "LaBi", "space_group": "Fm-3m", "share_of_atoms": 0.571, "formation_energy_eV_per_atom": -1.305, "structure_is_from": "the Materials Project"}, {"formula": "Sc2C", "space_group": "R-3m", "share_of_atoms": 0.429, "formation_energy_eV_per_atom": -0.588, "structure_is_by_analogy": true}], "energy_above_that_mixture_meV_per_atom": -6}, "structure": {"cell": {"a": 4.63, "c": 16.652}, "sites": [["La", "4e", 0, 0, 0.1616], ["Sc", "4c", 0, 0.5, 0], ["C", "2a", 0, 0, 0], ["Bi", "4e", 0, 0, 0.3699]], "relaxed_in": "r²SCAN+rVV10", "before_relaxation": {"source": "a calculated one from the Alexandria database", "space_group": "I4/mmm", "cell": {"a": 4.662, "c": 16.698}, "sites": [["La", "4e", 0, 0, 0.1605], ["Sc", "4c", 0, 0.5, 0], ["C", "2a", 0, 0, 0], ["Bi", "4e", 0, 0, 0.369]]}}, "notes_on_the_results": {"notes": ["The formation energy is relative to double hcp La, hcp Sc (ferromagnetic in r²SCAN+rVV10, unlike the real metal; the moments lower that metal by about 40 meV per Sc atom), graphite and rhombohedral Bi.", "The relaxed crystal is itself among the listed phases, one from Alexandria.", "The magnetic order is undecided, since a rougher run with opposed spins, which are slight within the atomic spheres, ended near or below parallel spins and wasn't followed up. DFT often gives a metal weak moments that the real one lacks, so this one's may not be real."]}, "run_times": {"relaxation_and_ground_state": ["The learned potential PET-MAD, first guess at the structure, which DFT may not use (7 atoms): 15 s on 4 vCPUs (AMD EPYC).", "Our DFT code, r²SCAN+rVV10 single point, 7 runs (7 atoms): from 8 s (243 k-points, light settings) to 46 s (243 k-points, spin-polarised, light settings) on 4 vCPUs (AMD EPYC), summing to 2.2 min.", "Our DFT code, r²SCAN+rVV10 single point, 5 runs (spin-polarised): from 9 s to 43 s (both of those: 14 atoms, 144 k-points, light settings) on 16 vCPUs (AMD EPYC), summing to 87 s.", "Our DFT code, r²SCAN+rVV10 relaxation, 2 runs (7 atoms, 243 k-points, 5 steps): 9 s and 16 s (spin-polarised) on 16 vCPUs (AMD EPYC).", "Our DFT code, r²SCAN+rVV10 single point with band energies (7 atoms, 512 k-points, bands at 127 k-points, spin-polarised): 17 s on 16 vCPUs (AMD EPYC).", "Our DFT code, r²SCAN+rVV10 single point with density of states (7 atoms, 147 k-points, 1,176-point k-mesh for the density of states, spin-polarised): 14 s on 16 vCPUs (AMD EPYC).", "Our DFT code, r²SCAN+rVV10+SOC single point with density of states (7 atoms, 147 k-points, 1,176-point k-mesh for the density of states): 78 s on 16 vCPUs (AMD EPYC).", "Together these used 69 vCPU-minutes."]}}